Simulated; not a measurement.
{"molecule": "PCl2(SMe)", "what": "The cross section and rate for the ionisation of dichloro(methanethiolato)phosphine by electrons, with its polarisability, in the gas", "formula": "CH3Cl2PS", "ligands": {"SMe": "methanethiolato"}, "about": "Each species is calculated as one molecule in vacuum, in its lowest form found. Molecules are chosen to fill series, and some have never been made.", "series": ["The ions of MCl2(SMe), in the gas", "The ions of P(SMe)X2, in the gas", "The ions of PCl2X, in the gas", "The ions of PCl₃₋ₙ(SMe)ₙ, in the gas"], "method": {"structure": "The lowest form found of the neutral, a singlet, from starts that the learned potential OrbMol-v2 proposed. It was relaxed in ωB97X-D3(BJ), in PySCF.", "cross_section": "The binary-encounter-Bethe (BEB) model of Kim and Rudd (Phys. Rev. A 50, 3954), a formula with no fitted constant, on the binding and kinetic energies of Hartree–Fock orbitals from PySCF 2.15.1. Those are in def2-TZVP. The level with the largest share (95%) of the orbital that ωB97X-D3(BJ)'s ion lacks is moved to ωB97M-V's vertical ionisation energy, as is any that lies above that, and the others keep Hartree–Fock's energies, which are often too deep. The rates depend strongly on those levels, so they're rougher than the peak. It's the total over all the ions that a collision gives, but leaves out excitation followed by autoionisation. Orbitals of like energies are listed together. Atoms beyond Ne have that basis uncontracted, and SBKJC core potentials, after Huo and Kim (Chem. Phys. Lett. 319, 576). Ionisation from those cores is left out.", "on_G₀W₀'s_levels": "The same sum, on ωB97X-D3(BJ)'s orbitals in that basis, with their binding energies from PySCF's G₀W₀ (density-fitted, by analytic continuation), and with no level moved. Each estimates a band of the photoelectron spectrum, without spin–orbit coupling, though beyond about 20 eV a real band often breaks up into satellites. Levels that DFT puts deeper than 40 eV only keep DFT's energies, and are marked so. A level's make-up is Löwdin's, in the free atoms' orbitals.", "dipole_and_polarisability": "ωB97M-V without its VV10 term, in PySCF, with all electrons in x2c-TZVPPall and diffuse functions. The polarisability is the electronic part alone, from the dipole in small static fields."}, "checks_against_measurements": ["On 13 measured peak cross sections of main-group molecules (etchants, CO2 and halides of Si, Ga, Ge and Sn), BEB on Hartree–Fock's levels is off by a mean of 1.54 Å² (20.6%), and it misses the limits that were set beforehand (20% in values, 50% in their differences, and 85% of those with the right sign). Its mean signed error is -9.8%, and its largest is 3.71 Å². Its differences between related molecules are 38% off, and 10 of the 11 that are clearly not zero have the right sign. On those 13, BEB on G₀W₀'s levels is off by 22.7%, and misses the limits too. On 7 more (alcohols, oxides of nitrogen and C2H2), which are too few to judge, the two are off by 12.5% and 20.6%, or 16.1% and 19.5% with a rough value for SiMe4.", "The rates, and the cross sections away from the peak, aren't checked.", "On 240 measured photoelectron bands up to 20 eV, of 50 small closed-shell molecules with no metal (matched in order), G₀W₀ is off by a mean of 0.24 eV (1.6%) and at most 1.0 eV, which passes the limit of 3% that was set beforehand. On 58 measured first bands of closed shells, many with heavy atoms, G₀W₀ is off by a mean of 0.15 eV (1.3%) and at most 0.5 eV, which passes the limit of 3% that was set beforehand. Radicals' aren't checked.", "On 16 measured polarisabilities (of hydrides, halides, three metallocenes and OsO4), ωB97M-V is off by a mean of 0.31 Å³ (3.6%), which passes the limit of 6% that was set beforehand, as do its trends. It had no case like this one, so this counts as unchecked."], "vertical_ionisation_energy_eV": {"ωB97M-V": 9.68, "PBE0-D3(BJ)": 9.55, "r²SCAN-D4": 9.41, "B2GP-PLYP-D3(BJ)": 9.65, "CCSD(T)": 9.74}, "Hartree–Fock_orbitals_[binding_eV,kinetic_eV,electrons]": [[10.4, 21.5, 4, "moved to the ionisation energy"], [12.3, 24.3, 4], [13.1, 24.2, 2], [13.9, 22.6, 2], [14.3, 22.4, 2], [15.7, 22.2, 4], [16.8, 23.6, 4], [20.6, 17.9, 2], [24.8, 23.5, 2], [28.9, 21.6, 2], [29.9, 15.0, 2], [31.6, 11.9, 2], [306.7, 435.9, 2]], "BEB_cross_section_Å²": {"10 eV": 0.113, "12 eV": 0.845, "15 eV": 2.59, "20 eV": 6.27, "30 eV": 11.3, "50 eV": 15.2, "70 eV": 15.7, "100 eV": 15.0, "200 eV": 11.5, "500 eV": 6.51, "1000 eV": 3.89}, "its_peak": {"eV": 68, "Å²": 15.7}, "BEB_rate_coefficient_for_Maxwellian_electrons_m³_per_s": {"kT = 2 eV": {"value": 4.6e-16, "with_the_methods'_highest_and_lowest_ionisation_energies": [4.4e-16, 5.3e-16]}, "kT = 3 eV": {"value": 3.6e-15, "with_the_methods'_highest_and_lowest_ionisation_energies": [3.5e-15, 3.9e-15]}, "kT = 5 eV": {"value": 2.3e-14, "with_the_methods'_highest_and_lowest_ionisation_energies": [2.2e-14, 2.4e-14]}, "kT = 10 eV": {"value": 1.1e-13, "with_the_methods'_highest_and_lowest_ionisation_energies": [1.1e-13, 1.2e-13]}}, "on_G₀W₀'s_levels": {"G₀W₀_levels_[binding_eV,kinetic_eV,electrons,make-up]": [[9.9, 22.0, 2, "79% S 3p"], [10.0, 22.2, 2, "36% Cl 3p, 35% P 3p"], [11.6, 24.6, 4, "70% Cl 3p"], [12.2, 24.4, 2, "93% Cl 3p"], [13.0, 22.7, 2, "60% Cl 3p, 21% S 3p"], [13.3, 22.7, 2, "55% Cl 3p"], [14.7, 22.6, 4, "42% Cl 3p"], [15.7, 23.2, 4, "44% C 2p, 24% H 1s"], [18.6, 18.6, 2, "26% P 3s, 23% Cl 3p"], [21.8, 24.6, 2, "23% C 2s, 20% H 1s"], [24.8, 21.0, 2, "35% S 3s, 25% C 2s"], [25.3, 15.1, 2, "88% Cl 3s"], [26.8, 11.7, 2, "59% Cl 3s, 22% P 3s"], [280.7, 435.5, 2, "99% C 1s", "DFT's"]], "BEB_cross_section_Å²": {"10 eV": 0.0194, "12 eV": 0.765, "15 eV": 2.94, "20 eV": 7.14, "30 eV": 12.7, "50 eV": 16.8, "70 eV": 17.3, "100 eV": 16.4, "200 eV": 12.4, "500 eV": 7.02, "1000 eV": 4.18}, "its_peak": {"eV": 66, "Å²": 17.3}, "BEB_rate_coefficient_for_Maxwellian_electrons_m³_per_s": {"kT = 2 eV": 4.7e-16, "kT = 3 eV": 3.9e-15, "kT = 5 eV": 2.5e-14, "kT = 10 eV": 1.3e-13}, "agreement": "Its first level, at 9.88 eV, is 2% above ωB97M-V's vertical ionisation energy without its spin–orbit shift. Its peak is 10% above that on Hartree–Fock's levels, and its rate at kT = 3 eV is 9% above theirs."}, "in_ωB97M-V": {"dipole_moment_D": 1.65, "mean_polarisability_Å³": 13.1}, "atoms_in_ωB97X-D3(BJ)_Å": "P 0.000 0.000 0.000; Cl -0.168 -0.759 1.905; Cl -0.149 2.002 0.452; C 2.849 0.522 1.027; S 2.018 -0.221 -0.394; H 2.578 -0.007 1.939; H 2.591 1.576 1.105; H 3.918 0.417 0.845", "run_times": ["ωB97X-D3(BJ) relaxations of a neutral species, with its vibrations, and its single points in four functionals and with spin–orbit coupling, and its ions at that structure, its Hartree–Fock orbitals and its dipole in small fields, in PySCF (8 atoms): 711 s on 4 vCPUs (AMD EPYC).", "ωB97X-D3(BJ) single points of a neutral and its cation, with the neutral's Hartree–Fock orbitals and G0W0 levels, in PySCF (8 atoms): 78 s on 4 vCPUs (Intel Xeon)."]}